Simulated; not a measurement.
{"formula": "Y4GaSb", "space_group": "C2/c", "property": "Mössbauer parameters", "of": {"nucleus": "121Sb"}, "method": {"name": "r²SCAN", "program": "dft", "known_error": "These runs use the DFT code's usual PAW data, as the ground state did."}, "notes": ["The parameters are for atoms at rest. Velocities are for the γ ray of 37.13 keV. The coupling is eQVzz, for the ground level's tabulated quadrupole moment Q of −543 mb (Stone, IAEA, INDC(NDS)-0833, 2021).", "The hyperfine field rests on the calculated magnetic order, leaves out its orbital and dipolar parts, and isn't given as a value. At Sb in Pd₂MnSb it was 15% too large (Phys. Rev. C 13, OSTI 7362589).", "Spin–orbit coupling is left out, which can move the gradients at and beside Sb. In our tests it moved some heavy elements' by next to nothing, and Bi's in Bi₂Se₃ by over half.", "The gradients are those of the magnetic state, whose order, uneven filling of the orbitals or slight distortion can give a site a gradient or an asymmetry that the structure's symmetry forbids.", "The remaining notes are on the crystal's structure and ground state.", "r²SCAN can give a metal moments that are too large, or that the real one lacks, and can choose the wrong order."], "structure": {"cell": {"a": 9.088, "b": 13.577, "c": 6.38, "beta": 119.56}, "sites": [["Y", "8f", 0.1162, 0.1809, 0.0844], ["Y", "8f", 0.2057, 0.4279, 0.2962], ["Ga", "4e", 0, 1.0002, 0.25], ["Sb", "4e", 0, 0.6238, 0.25]], "relaxed_in": "r²SCAN", "starting_structure": "a calculated one from the Alexandria database"}, "values": {"sites": {"Sb": {"isomer_shift_mm_per_s": 1.49, "quadrupole_coupling_mm_per_s": -4.04, "Vzz_1e21_V_per_m2": 9.21, "asymmetry": 0.56, "Vzz_axis": "at 65° to its shortest bond (to Y)", "contact_hyperfine_field_T": null}}}, "ground_state": {"method": "r²SCAN", "program": "dft", "energy_above_hull_meV_per_atom": 88, "magnetic_order": "ferromagnetic"}, "notes_on_the_results": {"notes": ["At Sb the calculation gives a contact hyperfine field of +2.9 T, counted as positive along the crystal's net spin moment.", "By Löwdin's projections in the DFT code, Sb's valence shell holds 1.50 s and 3.89 p electrons, of which the p orbital along the axis of Vzz holds 1.28 electrons, and the two across it 1.31 each on average. These counts move charge from anions to cations, so they compare only between sites with like neighbours, and to about 0.03 electron. In our tests an imbalance of under 0.2 electron followed the gradient poorly. In a few test crystals an s electron was worth about −19 mm/s of shift, and a p electron +1.", "The isomer shift is against InSb, from the density at the nucleus by a straight line that is fitted to the measured shifts of 16 sites. How well it ranks similar crystals hasn't been tested."]}, "run_times": {"this_property": ["r²SCAN single point with electric field gradients (12 atoms, 576 k-points, spin-polarised): 4.0 min on 16 vCPUs (Intel Xeon).", "r²SCAN single point with electric field gradients on a coarser k-mesh as a check (12 atoms, 288 k-points, spin-polarised): 2.5 min on 16 vCPUs (Intel Xeon).", "r²SCAN single point, 2 runs (12 atoms, 288 k-points, spin-polarised): 41 s to 2.5 min each on 16 vCPUs.", "Together these used 2.6 vCPU-hours."]}}